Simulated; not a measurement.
{"formula": "Ca2Au2Ga", "space_group": "Immm", "property": "plasma frequency and Fermi velocity", "method": {"name": "r²SCAN", "program": "The DFT code and BoltzTraP2 26.3.1", "known_error": "In our tests on 28 metals, its plasma frequencies missed the measured ones by 13% in the median and were mostly too high, most of all in the magnets Fe and FeSn, at 1.7 and 2.6 times the measured."}, "notes": ["BoltzTraP2 interpolated the bands from 298 irreducible k-points. The sums over the Fermi surface are at 300 K, without spin–orbit coupling. The plasma frequency is Drude's, unscreened. All electrons are taken to have one mean free path λ, which isn't calculated. Correlations that make electrons heavier are left out."], "structure": {"cell": {"a": 4.247, "b": 6.099, "c": 8.91}, "sites": [["Ca", "4i", 0, 0, 0.2991], ["Au", "4g", 0, 0.2671, 0], ["Ga", "2b", 0, 0.5, 0.5]], "relaxed_in": "r²SCAN", "starting_structure": "a calculated one from the Alexandria database"}, "values": {"plasma_frequency_eV": 4.75, "rms_fermi_velocity_1e5_m_per_s": 6.61, "resistivity_times_mean_free_path_1e-16_ohm_m2": 16.1, "lowest_plasma_frequency_eV": 3.14, "highest_plasma_frequency_eV": 5.7, "resistivity_times_mean_free_path_along_best_axis_1e-16_ohm_m2": 11.7, "resistivity_times_mean_free_path_along_worst_axis_1e-16_ohm_m2": 27.2}, "ground_state": {"method": "r²SCAN", "program": "dft", "energy_above_hull_meV_per_atom": 70, "magnetic_order": "none"}, "notes_on_the_results": {"notes": ["The plasma frequency is 5.70 eV along a, 5.04 along b and 3.14 along c, with a root mean square of 4.75. On their own k-mesh, these sums have 0.46 states per eV and atom at the Fermi level.", "The resistivity times λ is 11.7 × 10⁻¹⁶ Ω m² along a, 15.7 along b and 27.2 along c, with a harmonic mean of 16.1."]}, "run_times": {"this_property": ["r²SCAN single point with band energies, 2 runs (5 atoms, 576 k-points): 17 s (bands at 112 k-points) and 20 s (bands at 298 k-points) on 4 vCPUs (Intel Xeon).", "r²SCAN single point with band energies (5 atoms, 576 k-points, bands at 320 k-points): 6 s on 16 vCPUs (AMD EPYC).", "BoltzTraP2, band interpolation and Boltzmann transport, 2 runs (5 atoms, 4 bands): 16 s (112 irreducible k-points) and 17 s (298 irreducible k-points) on 4 vCPUs (AMD EPYC).", "Together these used 6.3 vCPU-minutes."]}}